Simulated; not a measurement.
{"formula": "Ir3PdAl4", "space_group": "P4/mmm", "property": "plasma frequency and Fermi velocity", "method": {"name": "r²SCAN", "program": "The DFT code and BoltzTraP2 26.3.1", "known_error": "In our tests on 28 metals, its plasma frequencies missed the measured ones by 13% in the median and were mostly too high, most of all in the magnets Fe and FeSn, at 1.7 and 2.6 times the measured."}, "notes": ["BoltzTraP2 interpolated the bands from 432 irreducible k-points. The sums over the Fermi surface are at 300 K, without spin–orbit coupling. The plasma frequency is Drude's, unscreened. All electrons are taken to have one mean free path λ, which isn't calculated. Correlations that make electrons heavier are left out."], "values": {"plasma_frequency_eV": 4.27, "rms_fermi_velocity_1e5_m_per_s": 6.06, "resistivity_times_mean_free_path_1e-16_ohm_m2": 18.1, "lowest_plasma_frequency_eV": 3.86, "highest_plasma_frequency_eV": 4.46, "resistivity_times_mean_free_path_along_best_axis_1e-16_ohm_m2": 16.6, "resistivity_times_mean_free_path_along_worst_axis_1e-16_ohm_m2": 21.8}, "structure": {"cell": {"a": 4.277, "c": 5.95}, "sites": [["Ir", "1a", 0, 0, 0], ["Ir", "1b", 0, 0, 0.5], ["Ir", "1c", 0.5, 0.5, 0], ["Pd", "1d", 0.5, 0.5, 0.5], ["Al", "4i", 0, 0.5, 0.2504]], "relaxed_in": "r²SCAN", "starting_structure": "a calculated one from the Alexandria database"}, "ground_state": {"method": "r²SCAN", "program": "dft", "energy_above_hull_meV_per_atom": 38, "magnetic_order": "none"}, "notes_on_the_results": {"notes": ["The plasma frequency is 4.46 eV in the ab plane and 3.86 along c, with a root mean square of 4.27. On their own k-mesh, these sums have 0.26 states per eV and atom at the Fermi level.", "The resistivity times λ is 16.6 × 10⁻¹⁶ Ω m² in the ab plane and 21.8 along c, with a harmonic mean of 18.1."]}, "run_times": {"this_property": ["r²SCAN single point with band energies, 2 runs (8 atoms, 392 k-points): 10 s (bands at 75 k-points) and 13 s (bands at 189 k-points) on 4 vCPUs (AMD EPYC).", "r²SCAN single point with band energies, 3 runs (8 atoms, 392 k-points): from 7 s (bands at 320 k-points) to 8 s (bands at 432 k-points) on 16 vCPUs (AMD EPYC), summing to 22 s.", "BoltzTraP2, band interpolation and Boltzmann transport, 3 runs (8 atoms): from 7 s (6 bands, 75 irreducible k-points) to 9 s (7 bands, 432 irreducible k-points) on 4 vCPUs (AMD EPYC), summing to 25 s.", "Together these used 9.1 vCPU-minutes."]}}